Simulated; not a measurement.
{"formula": "Sr5OSe4", "space_group": "I4", "property": "band gap under pressure", "method": {"name": "r²SCAN+rVV10, from cells of slightly less and more volume with the shape and atoms relaxed, at 0 K", "program": "dft", "known_error": "In our tests of r²SCAN on nine mostly stiff crystals without moments, the gap's dE/d ln V was on average 1.0 eV from the measured one and its dE/dP 7 meV per GPa, though a soft crystal's error per GPa can be many times that."}, "notes": ["The remaining notes are on the crystal's structure and ground state.", "The gap in r²SCAN+rVV10 is typically 20 to 30% too narrow, by our tests."], "values": {"gap_slope_with_pressure_meV_per_GPa": null, "gap_slope_with_log_volume_eV": null, "least_direct_gap_slope_with_log_volume_eV": 2.32, "hydrostatic_bulk_modulus_GPa": 47.0}, "structure": {"cell": {"a": 9.5, "c": 6.189}, "sites": [["Sr", "2a", 0, 0, 0], ["Sr", "8c", 0.0897, 0.2728, 0.441], ["O", "2a", 0, 0, 0.3921], ["Se", "8c", 0.0937, 0.2998, 0.9382]], "relaxed_in": "r²SCAN+rVV10", "starting_structure": "a calculated one from the Alexandria database"}, "ground_state": {"method": "r²SCAN+rVV10", "program": "dft", "energy_above_hull_meV_per_atom": 109, "band_gap_eV": 2.78, "magnetic_order": "none"}, "notes_on_the_results": {"notes": ["With 2% less and more volume (steps of 0.02 in ln V), and the shape and atoms relaxed, the pressure changes by +0.98 and −0.90 GPa, which is a bulk modulus of 47.0 GPa. Each 1% of volume changes a by 0.31% and c by 0.38%.", "The r²SCAN+rVV10 gap changes by −48 meV when squeezed and by +35 meV when stretched. Those make no single slope, as the bottom of the conduction bands moves to another k-point when squeezed. The squeezed side alone gives a dE/d ln V of 2.39 eV and the stretched side 1.75, and neither counts as a result.", "The least direct gap changes by −48 meV when squeezed and by +45 meV when stretched, so its dE/d ln V is 2.32 eV and its dE/dP is −49.3 meV per GPa."]}, "run_times": {"this_property": ["r²SCAN+rVV10 relaxation in a fixed cell, 5 runs (10 atoms, 160 k-points): from 7 s (1 step) to 16 s (4 steps) on 16 vCPUs (AMD EPYC), summing to 62 s.", "r²SCAN+rVV10 single point with band energies, 3 runs (10 atoms, 32 k-points, bands at 39 k-points): 24 to 25 s each on 4 vCPUs (Intel Xeon), summing to 73 s.", "Together these used 21 vCPU-minutes."]}}